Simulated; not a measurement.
{"formula": "TiRh6Zn5", "space_group": "Cmmm", "property": "relaxed structure and formation energy", "method": {"name": "r²SCAN", "program": "dft", "known_error": "On alloys and other crystals with few anions or none in our tests, it missed measured formation enthalpies by 0.05 eV per atom and volumes by 1.5% on average. Its competing phases and elements may have used any of our builds. Put on one zero, their energies agreed within 0.13 meV per atom in nine of ten, but about one magnetic run in fifty ended in another state."}, "notes": ["A learned potential took the relaxation's first steps, and DFT finished it. No distortion of lower symmetry was looked for, except any that an order of spins or orbitals brings, so the crystal may be unstable against one.", "The hull is built from a list of measured and predicted phases of these elements, in the same method. Most of those were relaxed by a learned potential and then loosely by DFT, which in a few left the potential's cell as it was.", "In our tests the cohesive energies of 22 transition metals missed by 0.4 eV per atom on average, and a compound carries its elements' errors in proportion.", "The states at the Fermi level are averaged over about 0.1 eV.", "A label such as Rh1 counts that element's sites, in the structure's order.", "The formation energy is relative to ω-Ti (lower in r²SCAN than its usual form), fcc Rh and hcp Zn.", "Our list of phases has no other structure of this formula, so none was compared."], "values": {"formation_energy_eV_per_atom": -0.604, "energy_above_hull_meV_per_atom": 0, "cohesive_energy_eV_per_atom": 4.33, "band_gap_eV": 0.0, "states_at_fermi_level_per_eV_per_atom": 0.35, "unenhanced_sommerfeld_coefficient_mJ_per_K2_per_mol_of_atoms": 0.83, "density_g_per_cm3": 10.21, "volume_Å3_per_atom": 13.45, "magnetic_order": "none", "dimensions_of_bonding": 3, "is_polar": false, "nearest_neighbours_Å": {"Rh–Zn": 2.59, "Ti–Rh": 2.59}, "neighbours": {"Ti": "8 Rh (4 at 2.59 and 4 at 2.60 Å) and 6 Zn at 3.00 Å", "Rh1": "6 Zn (4 at 2.59 and 2 at 2.60 Å), 2 Ti at 2.60 Å and 6 Rh (4 at 2.99 and 2 at 3.00 Å)", "Rh2": "1 Ti at 2.59 Å, 7 Zn (2 at 2.59 and 5 at 2.60 Å) and 6 Rh (2 at 2.99, 3 at 3.00 and 1 at 3.01 Å)", "Zn1": "8 Rh (4 at 2.59 and 4 at 2.60 Å), 4 Zn at 2.99 Å and 2 Ti at 3.00 Å", "Zn2": "8 Rh (4 at 2.59 and 4 at 2.60 Å), 4 Zn (2 at 2.99 and 2 at 3.00 Å) and 2 Ti at 3.00 Å", "Zn3": "8 Rh (2 at 2.59 and 6 at 2.60 Å) and 6 Zn (2 at 2.99 and 4 at 3.00 Å)"}, "lowest_mixture_of_other_formulas": [{"formula": "TiRh4Zn3", "space_group": "P4/mmm", "share_of_atoms": 0.667, "formation_energy_eV_per_atom": -0.679, "structure_is_from": "OQMD"}, {"formula": "RhZn", "space_group": "Pm-3m", "share_of_atoms": 0.333, "formation_energy_eV_per_atom": -0.436, "structure_is_from": "the Materials Project"}], "energy_above_that_mixture_meV_per_atom": -6}, "structure": {"cell": {"a": 4.242, "b": 12.676, "c": 6.004}, "sites": [["Ti", "2a", 0, 0, 0], ["Rh", "4l", 0, 0.5, 0.2501], ["Rh", "8n", 0, 0.1662, 0.2497], ["Zn", "2d", 0, 0, 0.5], ["Zn", "4i", 0, 0.333, 0], ["Zn", "4j", 0, 0.3336, 0.5]], "relaxed_in": "r²SCAN", "before_relaxation": {"source": "a calculated one from the Alexandria database", "space_group": "Cmmm", "cell": {"a": 4.283, "b": 12.811, "c": 6.09}, "sites": [["Ti", "2a", 0, 0, 0], ["Rh", "4l", 0, 0.5, 0.25], ["Rh", "8n", 0, 0.1657, 0.2491], ["Zn", "2d", 0, 0, 0.5], ["Zn", "4i", 0, 0.3333, 0], ["Zn", "4j", 0, 0.3332, 0.5]]}}, "notes_on_the_results": {"notes": ["The relaxed crystal is itself among the listed phases, one from Alexandria.", "No lower state came from starting with parallel spins."]}, "run_times": {"relaxation_and_ground_state": ["The learned potential PET-MAD, first guess at the structure, which DFT may not use (12 atoms): 13 s on 4 vCPUs (Intel Xeon).", "r²SCAN single point, 5 runs (12 atoms): from 7 s (192 k-points, light settings) to 48 s (540 k-points) on 4 vCPUs, summing to 1.7 min.", "r²SCAN relaxation, 2 runs (12 atoms, 4 steps): 14 s (216 k-points) and 59 s (540 k-points) on 4 vCPUs.", "r²SCAN single point with band energies (12 atoms, 270 k-points, bands at 220 k-points): 37 s on 4 vCPUs (Intel Xeon 6975P-C).", "Together these used 15 vCPU-minutes."]}}